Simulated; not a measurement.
{"property": "formation energy and charge levels of a defect in a 2D semiconductor or insulator", "host": "monolayer h-BN (honeycomb)", "formula": "BN", "defect": "O on a site of B beside F on a site of N", "symbol": "O_B–F_N", "series": ["Atoms on a site of B, beside F on a site of N, in monolayer h-BN, with what is put in changing", "Monolayers with O on the site of a cation beside F on the site of an anion, with the host changing"], "method": "Plane-wave PAW DFT in our DFT code, on a free-standing monolayer that repeats only in its plane, with no symmetry and no vibrations. r²SCAN+rVV10 made 73 rough relaxations in a cell of 50 sites at one k-point, from different sites, remade bonds, random moves and net spins, and from the lowest neutral shapes among 120 relaxations in a learned potential. The search had no starts from the learned potential PET-MAD. In 3,051 other cases its starts gave a neutral form over 0.1 eV (4% of a typical gap) below the other first starts' in 1.0%, and such a form of another defect in 2.4%. That test covered only neutral states. r²SCAN+rVV10 relaxed the lowest few at each charge in the main cell of 162 sites at Γ, and HSE06, which has no dispersion here, relaxed the lowest few of those, and each charge's shape at the next. r²SCAN+rVV10 also tried HSE06's lowest. rev-vdW-DF2 relaxed only r²SCAN+rVV10's lowest, or failing that HSE06's. Each of these three functionals has its own lattice, which is held. Forces were brought under 0.025 eV/Å. The charges from −2 to +2 were tried. The screened hybrid is a single point on HSE06's structure. It is r²SCAN with a share of exact exchange that follows the sheet's calculated screening, from 18% at short range to 100% at long range. Spin–orbit coupling is only in the values that name it, which are single points with any moment along the normal. Each listed charge's lowest state in the main cell was tested by our DFT code's search for lower electronic states. A charged cell is corrected to a lone defect by our own form of the dielectric-slab correction (after Komsa and others, Phys. Rev. X 4, 031044), with r²SCAN+rVV10's static polarisabilities and the far atoms' potentials.", "lab_check_and_known_error": "This kind missed its lab check for levels, sites and ionisation energies, and passed it for the type of doping. The levels were measured by tunnelling in Mo and W dichalcogenides on substrates, while these sheets are free, and are themselves uncertain by 0.1 to 0.35 eV. With spin–orbit shifts added, HSE06's one-electron levels missed 21 measured depths by 0.30 eV on average (14% of the gap, against a mark of 10%), mostly by being shallower, and ordered 87% of clearly different pairs rightly. Its charge transition levels missed 12 by 0.29 eV (15%), the screened hybrid's by 0.27 (14%), and both ordered only 55% rightly. HSE06 had the measured type of doping in 24 of 26 cases, and the site, shape or spin in 10 of 14, some of them measured on thicker crystals, and two hosts' ionisation energies missed by 3% on average. Before doubtful measurements were set aside those were 25 of 29, 10 of 15 and, for three hosts, 6%. No formation energy was checked against a measurement. In r²SCAN+rVV10, and mostly in Mo and W dichalcogenides, a cell about twice as large moved formation energies and levels by 0.02 eV on average (under 1% of the mean energy or gap), though a shallow carrier's can move by 0.2. In that functional VASP repeated 49 formation energies to 0.02 eV on average (0.7% of their mean size), and 99 levels to under 0.01 eV (0.3% of the gap). In 59 cases from across this kind, a search with three times the starts found an HSE06 state that was over 0.1 eV lower (4% of a typical gap) at 10 of 195 charges, by up to 0.85 eV, though at none in a Mo or W dichalcogenide.", "definitions": "A defect counts as named while its guests stay near their sites and no other atom leaves its own by most of a bond. Other defects of the same atoms, such as swaps, weren't searched in full. Charge transition levels are thermodynamic, between the lowest shapes and spins found at each charge, and include the weakly screened energy of charging a sheet in vacuum. Of the band gaps, only the screened hybrid's and G₀W₀'s have that energy too, so a level just beyond another method's edge (a negative depth) can be inside a free sheet's gap. The screened hybrid's depths can be a few tenths of an eV too large, as its gap is mostly wider than G₀W₀'s and lacks spin–orbit coupling. A substrate or a dielectric would narrow the gap, and make donors and acceptors shallower. A carrier spreads over the cell if its mean weight on the outer half of the atoms is over 60% of that on all. A charge that is only such a carrier isn't counted, and a method that doesn't hold a charge has no value for its levels. A defect that is positive at mid-gap acts as a donor, and one that is negative as an acceptor, while a neutral one may still be a deep trap. There two charges are given where a level lies within 0.1 eV, and a neutral defect's spread carrier counts as given up. The screening length is 2π times the in-plane polarisability. One-electron levels are Kohn–Sham eigenvalues above that method's valence band, aligned by the far atoms with no charge correction. They're among the ten bands on either side of the last filled one, less those that spread over the cell. Without spin or spin–orbit coupling each holds two electrons. HSE06's solid reservoirs have r²SCAN+rVV10's cells, which are scaled to its own minimum unless they hold layers, chains or molecules. In a limit that is rich in one of the host's elements, the monolayer sets the other's, and no further compound is considered. A method in which the monolayer is unstable against its elements has no such limits. Heights count from the bent sheet, and nearest atoms are in Å from the defect's middle, with z along the normal. Moments are Hirshfeld's. A small v is a vacancy.", "notes": ["The bottom of this sheet's conduction band is a weakly bound state near the vacuum level, so depths from it are less sure.", "In HSE06 and r²SCAN+rVV10 neutral O_B–F_N is metastable, since the same atoms are lower as another defect, which is described at the end. No barrier between them was calculated, and no other neutral value is of that form.", "O_B–F_N(-1) bends or strains the whole cell, so its energy depends on the cell's size.", "At the charge +2, r²SCAN+rVV10 didn't hold a further hole at the defect.", "In r²SCAN+rVV10 the level to the charge -2 lies well inside the conduction band, and isn't listed."], "host_values": {"lattice_constants_Å": {"HSE06": [2.495], "r²SCAN+rVV10": [2.499], "rev-vdW-DF2": [2.509]}, "bonds_in_HSE06_Å": {"B–N": [1.44]}, "band_gap_eV": {"HSE06": 5.67, "screened hybrid": 7.72, "r²SCAN+rVV10": 5.21, "rev-vdW-DF2": 4.36, "r²SCAN+rVV10 with spin–orbit coupling": 5.21, "G₀W₀ from r²SCAN, on HSE06's structure": 7.34}, "valence_band_from_the_vacuum_eV": {"HSE06": -6.57, "screened hybrid": -7.85, "r²SCAN+rVV10": -6.04, "rev-vdW-DF2": -5.97, "r²SCAN+rVV10 with spin–orbit coupling": -6.04}, "static_screening_length_in_r²SCAN+rVV10_Å": 8.6, "formation_energy_eV_per_formula_unit": {"HSE06": -2.67, "r²SCAN+rVV10": -2.69, "rev-vdW-DF2": -2.55}}, "formation_energy_when_neutral_eV": {"caution": "Some of these results are doubtful; see the notes after them.", "from O₂ gas, F₂ gas, α-B and N₂ gas": {"HSE06": 4.87, "r²SCAN+rVV10": 4.57, "rev-vdW-DF2": 4.48}, "on the two limits": "They are lower bounds, since a guest's own compounds with the host's elements may form first, which can raise them by several eV.", "B-rich, with O from O₂ gas and F from F₂ gas": {"HSE06": 2.2, "r²SCAN+rVV10": 1.88, "rev-vdW-DF2": 1.93}, "N-rich, with O from O₂ gas and F from F₂ gas": {"HSE06": 2.2, "r²SCAN+rVV10": 1.88, "rev-vdW-DF2": 1.93}, "notes_on_the_results": {"caution": ["At the charge 0 the same atoms were 1.9 eV lower as another defect, in HSE06, which isn't counted. The defect bends or strains the whole cell, so its energies depend on the cell's size, and a substrate would change them."]}}, "energy_to_part_it_into_its_two_neutral_defects_eV": {"HSE06": 5.33, "r²SCAN+rVV10": 5.31, "rev-vdW-DF2": 5.03}, "charge_with_the_Fermi_level_at_mid_gap": {"HSE06": "0", "screened hybrid": "0", "r²SCAN+rVV10": "0", "rev-vdW-DF2": "0"}, "charges_stable_within_the_gap": {"HSE06": [1, 0, -1], "screened hybrid": [1, 0, -1]}, "charge_transition_levels": [{"transition": "(+1/0)", "caution": "Some of these results are doubtful; see the notes after them.", "from_the_vacuum_eV": {"HSE06": -5.15, "screened hybrid": -5.28, "r²SCAN+rVV10": -5.25, "rev-vdW-DF2": -5.25, "r²SCAN+rVV10 with spin–orbit coupling": -5.25}, "above_the_valence_band_eV": {"HSE06": 1.42, "screened hybrid": 2.57, "r²SCAN+rVV10": 0.79, "rev-vdW-DF2": 0.72, "r²SCAN+rVV10 with spin–orbit coupling": 0.79}, "below_the_conduction_band_eV": {"HSE06": 4.25, "screened hybrid": 5.15, "r²SCAN+rVV10": 4.41, "rev-vdW-DF2": 3.64, "r²SCAN+rVV10 with spin–orbit coupling": 4.42}, "notes_on_the_results": {"caution": ["At the charge 0 the same atoms were 1.9 eV lower as another defect, in HSE06, which isn't counted."]}}, {"transition": "(0/-1)", "caution": "Some of these results are doubtful; see the notes after them.", "from_the_vacuum_eV": {"HSE06": -3.24, "screened hybrid": -3.21, "r²SCAN+rVV10": -3.21, "rev-vdW-DF2": -3.58, "r²SCAN+rVV10 with spin–orbit coupling": -3.21}, "above_the_valence_band_eV": {"HSE06": 3.33, "screened hybrid": 4.64, "r²SCAN+rVV10": 2.83, "rev-vdW-DF2": 2.39, "r²SCAN+rVV10 with spin–orbit coupling": 2.83}, "below_the_conduction_band_eV": {"HSE06": 2.34, "screened hybrid": 3.08, "r²SCAN+rVV10": 2.38, "rev-vdW-DF2": 1.97, "r²SCAN+rVV10 with spin–orbit coupling": 2.38}, "notes_on_the_results": {"caution": ["At the charge 0 the same atoms were 1.9 eV lower as another defect, in HSE06, which isn't counted."]}}], "agreement_of_the_methods": "HSE06, r²SCAN+rVV10 and rev-vdW-DF2 agree on the sign of the formation energy from the elements, and span 0.39 eV, or 8% of the largest. HSE06, screened hybrid, r²SCAN+rVV10 and rev-vdW-DF2 agree on its charge at mid-gap. From the vacuum, the 4 functionals' (+1/0) levels span 0.13 eV, or 2% of HSE06's gap. From the vacuum, the 4 functionals' (0/-1) levels span 0.37 eV, or 7% of HSE06's gap.", "states": [{"charge": 1, "method": "HSE06", "net_spin_μB": 0, "structure": "One O lies 0.65 Å along the normal and 0.21 Å sideways from a site of B, with 2 N at 1.43 Å. One F lies 0.53 Å along the normal and 0.23 Å sideways from a site of N, with 2 B at 1.49 Å. The two sites are 1.44 Å apart. The sheet bends by 0.5 Å across the cell. The O and the F are 2.38 Å apart.", "Bader_charges_e": ["O -0.40", "F -0.86"], "one_electron_levels_in_the_gap_eV": {"HSE06": ["4.85: empty, 73% on B, 21% on N, 5% on F", "5.28: empty, 72% on B, 24% on N", "5.34: empty, 42% on B, 38% on N, 11% on F, 9% on O"], "r²SCAN+rVV10 with spin–orbit coupling": ["4.09 (×2): empty", "4.50 (×4): empty", "4.92 (×2): empty", "5.05 (×2): empty", "5.14 (×2): empty"]}, "charge_correction_eV": 0.87, "nearest_atoms": ["O 0.01 -0.70 0.68", "F -0.01 1.19 -0.77", "N 1.20 -1.28 0.15", "N -1.19 -1.28 0.16", "B -1.32 1.79 -0.39", "B 1.31 1.79 -0.42", "N -1.25 3.17 -0.33", "N 1.24 3.17 -0.37", "B 2.40 -0.50 -0.07", "B -2.40 -0.50 -0.03", "B 1.23 -2.72 0.19", "B -1.23 -2.72 0.21", "N -2.41 0.96 -0.18", "N 2.41 0.96 -0.24", "N 0.00 -3.43 0.31", "B 0.00 3.91 -0.33"], "next_states_found": [{"higher_by_eV": {"HSE06": 1.97}, "net_spin_μB": 2, "structure": "One O lies 0.43 Å along the normal and 0.79 Å sideways from a site of B, with 1 N at 1.33 Å and 1 B at 1.66 Å. From it, that site's other neighbours are 1 N at 2.67 Å. One F lies 1.31 Å along the normal and 0.56 Å sideways from a site of N, with 1 B at 1.34 Å. From it, that site's other neighbours are 1 B at 2.51 Å. The two sites are 1.44 Å apart. The sheet bends by 0.7 Å across the cell. The O and the F are 2.50 Å apart."}]}, {"charge": 0, "method": "HSE06", "net_spin_μB": 1, "structure": "One O lies 0.20 Å along the normal and 0.87 Å sideways from a site of B, with 1 B at 1.46 Å and 1 N at 1.47 Å. From it, that site's other neighbours are 1 N at 2.72 Å. One F lies 1.55 Å along the normal and 0.67 Å sideways from a site of N, with 1 B at 1.33 Å. From it, that site's other neighbours are 1 B at 2.86 Å. The two sites are 1.44 Å apart. The sheet bends by 1.1 Å across the cell. The O and the F are 2.63 Å apart.", "largest_moments_μB": ["N 0.75"], "Bader_charges_e": ["O -0.95", "F -0.85"], "one_electron_levels_in_the_gap_eV": {"HSE06": ["3.03: down, empty, 82% on N, 15% on B"], "r²SCAN+rVV10 with spin–orbit coupling": ["0.08: filled", "2.05: empty", "4.73 (×2): empty"]}, "nearest_atoms": ["O -0.51 -0.29 -0.09", "F 0.51 0.86 2.04", "B 1.41 1.26 1.14", "B -1.35 0.89 -0.13", "N -1.36 -1.49 -0.18", "N 1.44 -1.83 1.01", "B -2.66 -0.98 -0.35", "N -2.66 0.43 -0.37", "N -1.20 2.38 0.00", "B -1.19 -2.97 -0.04", "N 1.28 2.56 0.54", "N 2.57 0.45 0.89", "B 1.27 -3.14 0.51", "B 2.57 -0.99 0.87", "N 0.01 -3.76 0.16", "B 0.01 3.19 0.23"], "next_states_found": [{"higher_by_eV": {"HSE06": 1.3}, "net_spin_μB": 1, "structure": "One O lies 0.47 Å along the normal and 0.12 Å sideways from a site of B, with 2 N at 1.43 Å. One F lies 1.43 Å along the normal and 0.59 Å sideways from a site of N, with 1 B at 1.34 Å. From it, that site's other neighbours are 1 B at 2.59 Å. The two sites are 1.44 Å apart. The sheet bends by 0.4 Å across the cell. The O and the F are 2.85 Å apart."}]}, {"charge": -1, "method": "HSE06", "net_spin_μB": 0, "structure": "One O lies 0.33 Å along the normal and 0.85 Å sideways from a site of N, with 1 B at 1.42 Å and 1 N at 1.48 Å. From it, that site's other neighbours are 1 B at 2.78 Å. One F lies 1.57 Å along the normal and 0.65 Å sideways from a site of N, with 1 B at 1.33 Å. A site of B is empty, and around it N–N is 2.96 Å, against 2.50 Å in the perfect sheet. The two sites are 1.44 Å apart. The sheet bends by 1.1 Å across the cell. The O and the F are 2.71 Å apart.", "Bader_charges_e": ["O -0.95", "F -0.86"], "one_electron_levels_in_the_gap_eV": {"HSE06": ["0.28: filled, 76% on N, 18% on B, 7% on O", "0.56: filled, 73% on N, 15% on B, 11% on O", "1.65: filled, 77% on N, 22% on B", "2.40: filled, 81% on N, 16% on B"], "r²SCAN+rVV10 with spin–orbit coupling": ["0.31 (×2): filled", "0.58 (×2): filled", "1.63 (×2): filled", "2.55 (×2): filled"]}, "charge_correction_eV": 0.96, "nearest_atoms": ["O 0.49 -0.27 0.23", "F -0.47 0.89 -2.02", "B -1.42 1.21 -1.14", "B 1.34 0.87 0.22", "N 1.32 -1.50 0.26", "N -1.33 -1.79 -1.02", "B 2.64 -1.00 0.37", "B 1.14 -2.98 0.05", "N 2.66 0.41 0.39", "N 1.19 2.37 0.08", "N -1.29 2.53 -0.51", "N -2.59 0.41 -0.95", "B -1.32 -3.08 -0.56", "B -2.51 -1.09 -0.91", "B -0.03 3.15 -0.17", "N -0.04 -3.78 -0.17"]}], "lowest_neutral_shapes_of_the_search": [{"method": "r²SCAN+rVV10, roughly, in the small cell", "above_the_lowest_eV": 0.0, "net_spin_μB": 1, "structure": "One O lies 0.22 Å along the normal and 0.86 Å sideways from a site of N, with 1 B at 1.46 Å and 1 N at 1.51 Å. From it, that site's other neighbours are 1 B at 2.71 Å. One F lies 1.53 Å along the normal and 0.74 Å sideways from a site of N, with 1 B at 1.33 Å. A site of B is empty, and around it N–N is 3.00 Å, against 2.50 Å in the perfect sheet. The two sites are 1.44 Å apart. The sheet bends by 0.7 Å across the cell. The O and the F are 2.59 Å apart."}, {"method": "r²SCAN+rVV10, roughly, in the small cell", "above_the_lowest_eV": 1.0, "net_spin_μB": 1, "structure": "One O lies 1.13 Å along the normal and 0.39 Å sideways from a site of B, with 1 N at 1.34 Å. From it, that site's other neighbours are 1 N at 2.30 Å. One F lies 0.39 Å along the normal and 0.17 Å sideways from a site of N, with 2 B at 1.50 Å. The two sites are 1.45 Å apart. The sheet bends by 0.4 Å across the cell. The O and the F are 2.49 Å apart."}, {"method": "r²SCAN+rVV10, roughly, in the small cell", "above_the_lowest_eV": 1.27, "net_spin_μB": 1, "structure": "One O lies 0.46 Å along the normal and 0.10 Å sideways from a site of B, with 2 N at 1.45 Å. One F lies 1.39 Å along the normal and 0.57 Å sideways from a site of N, with 1 B at 1.35 Å. From it, that site's other neighbours are 1 B at 2.57 Å. The two sites are 1.44 Å apart. The sheet bends by 0.3 Å across the cell. The O and the F are 2.76 Å apart."}, {"method": "r²SCAN+rVV10, roughly, in the small cell", "above_the_lowest_eV": 1.37, "net_spin_μB": 1, "structure": "One O lies 0.37 Å along the normal and 0.11 Å sideways from a site of B, with 2 N at 1.45 Å. One F lies 1.58 Å along the normal and 0.81 Å sideways from a site of N, with 1 B at 1.34 Å. From it, that site's other neighbours are 1 B at 2.73 Å. The two sites are 1.44 Å apart. The sheet bends by 0.3 Å across the cell. The O and the F are 2.54 Å apart."}], "the_same_neutral_atoms_as_another_defect": {"lower_by_eV": {"HSE06": 1.94, "r²SCAN+rVV10": 1.88}, "method": "HSE06", "net_spin_μB": 1, "structure": "One N lies 0.48 Å along the normal and 0.84 Å sideways from a site of B, with 1 N at 1.40 Å and 1 B at 1.55 Å. One O lies 0.37 Å along the normal and 0.19 Å sideways from a site of N, with 2 B at 1.37 Å. One F lies 1.45 Å along the normal and 0.62 Å sideways from a site of N, with 1 B at 1.34 Å. From it, that site's other neighbours are 1 B at 2.66 Å. The sheet bends by 0.6 Å across the cell. The O and the F are 2.97 Å apart."}, "run_times": ["r²SCAN+rVV10 single point in our DFT code (50 atoms): 9 s on 4 vCPUs (AMD EPYC).", "r²SCAN+rVV10 rough relaxations of the search, up to eight in turn, in our DFT code, 15 runs (50 atoms): 81 to 2,282 s each on 4 vCPUs (AMD EPYC 9755).", "relaxations with a learned potential, and not DFT (50 atoms): 9 s on one shared H100.", "r²SCAN+rVV10 single point in our DFT code, 5 runs (162 atoms): 28 to 142 s each on 16 vCPUs (AMD EPYC, AMD EPYC 9755).", "r²SCAN+rVV10 relaxation in our DFT code, 7 runs (162 atoms): 300 to 752 s each on 16 vCPUs (AMD EPYC 9755, Intel Xeon 6975P-C).", "HSE06 single point in our DFT code (162 atoms): 16 s on one H200.", "HSE06 relaxation in our DFT code, 6 runs (162 atoms): 17 to 101 s each on one H100.", "r²SCAN+rVV10 search for a lower electronic state in our DFT code, 4 runs (162 atoms): 185 to 290 s each on 16 vCPUs (AMD EPYC 9755, Intel Xeon Platinum 8375C).", "HSE06 search for a lower electronic state in our DFT code, 4 runs (162 atoms): 29 to 35 s each on one H100.", "screened hybrid single point in our DFT code (162 atoms): 33 s on one H200.", "screened hybrid single point with a search for a lower electronic state in our DFT code, 3 runs (162 atoms): 38 to 114 s each on one H100.", "rev-vdW-DF2 single point in our DFT code (162 atoms): 27 s on 16 vCPUs (AMD EPYC).", "rev-vdW-DF2 relaxation with a search for a lower electronic state in our DFT code, 3 runs (162 atoms): 158 to 391 s each on 16 vCPUs (AMD EPYC 9755).", "r²SCAN+rVV10 spin–orbit single point in our DFT code (162 atoms): 14 s on one H200.", "r²SCAN+rVV10 spin–orbit single point with a search for a lower electronic state in our DFT code, 3 runs (162 atoms): 13 to 22 s each on one H100."]}